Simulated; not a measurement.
{"formula": "Sr3Co3O8", "space_group": "Cm", "property": "electric field gradients and quadrupole couplings", "method": {"name": "r²SCAN+U (U = 2.3 eV on Co)", "program": "dft", "known_error": "In our tests on 74 crystals, none a known magnet or with a U, 83 quadrupole couplings lay typically 10% from the measured ones, but small ones can be far off, and in four salts with nearly degenerate d orbitals Fe's Mössbauer splittings were mostly 1.6 to 3 times too large."}, "notes": ["The gradients are for atoms at rest. Vzz is the tensor's principal value of largest size. A coupling is the size of eQVzz/h, for the isotope's tabulated quadrupole moment Q (Stone, IAEA, INDC(NDS)-0833, 2021). A site's number counts its element's sites in the structure's order.", "The gradients are those of the magnetic state, whose order, uneven filling of the orbitals or slight distortion can give a site a gradient or an asymmetry that the structure's symmetry forbids. Where it makes a site's atoms differ, the largest is given. An NQR line leaves out the hyperfine field of that order, which would split it.", "The remaining notes are on the crystal's structure and ground state.", "In our tests on oxides, the gap in r²SCAN with a U missed measured ones by 0.5 eV on average, and was about as often too wide as too narrow.", "r²SCAN+U can choose the wrong magnetic order, or give one to a crystal that really has none.", "With a U, an order of the d orbitals can distort a crystal far more than it really does."], "caution": "Some of these results are doubtful; see the notes after them.", "structure": {"cell": {"a": 7.846, "b": 7.851, "c": 11.925, "beta": 108.37}, "sites": [["Sr", "4b", 0, 0.2439, 0], ["Sr", "4b", 0.1616, 0.249, 0.3283], ["Sr", "4b", 0.3282, 0.2548, 0.6584], ["Co", "2a", 0.1545, 0, 0.8259], ["Co", "2a", 0.3248, 0, 0.1485], ["Co", "2a", 0.498, 0, 0.5114], ["Co", "2a", 0.6811, 0, 0.8326], ["Co", "2a", 0.8239, 0, 0.1615], ["Co", "2a", 0.9968, 0, 0.4902], ["O", "2a", 0.0781, 0, 0.1501], ["O", "2a", 0.1257, 0, 0.6733], ["O", "2a", 0.2299, 0, 0.4815], ["O", "2a", 0.29, 0, 0.9799], ["O", "2a", 0.5393, 0, 0.6798], ["O", "2a", 0.5741, 0, 0.1852], ["O", "2a", 0.7141, 0, 0.9976], ["O", "2a", 0.7701, 0, 0.5111], ["O", "2a", 0.9049, 0, 0.3179], ["O", "2a", 0.9172, 0, 0.8346], ["O", "4b", 0.1631, 0.2419, 0.8324], ["O", "4b", 0.3282, 0.2265, 0.1681], ["O", "4b", 0.492, 0.2279, 0.4808]], "relaxed_in": "r²SCAN+U (U = 2.3 eV on Co)", "starting_structure": "a calculated one from the Materials Project"}, "values": {"sites": {"Sr1": {"Vzz_1e21_V_per_m2": -1.53, "asymmetry": 0.4, "isotope": "87Sr", "quadrupole_coupling_size_MHz": 11.3, "highest_NQR_line_MHz": 1.86}, "Sr2": {"Vzz_1e21_V_per_m2": -6.56, "asymmetry": 0.76, "isotope": "87Sr", "quadrupole_coupling_size_MHz": 48.3, "highest_NQR_line_MHz": 7.67}, "Sr3": {"Vzz_1e21_V_per_m2": -2.92, "asymmetry": 0.12, "isotope": "87Sr", "quadrupole_coupling_size_MHz": 21.5, "highest_NQR_line_MHz": 3.59}, "Co1": {"Vzz_1e21_V_per_m2": 12.8, "asymmetry": 0.13, "Vzz_axis": "along c (towards a neighbouring O)", "isotope": "59Co", "quadrupole_coupling_size_MHz": 130, "highest_NQR_line_MHz": 27.9}, "Co2": {"Vzz_1e21_V_per_m2": 10.3, "asymmetry": 0.28, "Vzz_axis": "along b (towards a neighbouring O)", "isotope": "59Co", "quadrupole_coupling_size_MHz": 105, "highest_NQR_line_MHz": 22.3}, "Co3": {"Vzz_1e21_V_per_m2": 5.2, "asymmetry": 0.59, "Vzz_axis": "along b (towards a neighbouring O)", "isotope": "59Co", "quadrupole_coupling_size_MHz": 52.8, "highest_NQR_line_MHz": 10.9}, "Co4": {"Vzz_1e21_V_per_m2": 11.5, "asymmetry": 0.23, "Vzz_axis": "at 14° to its shortest bond (to O)", "isotope": "59Co", "quadrupole_coupling_size_MHz": 117, "highest_NQR_line_MHz": 24.9}, "Co5": {"Vzz_1e21_V_per_m2": -4.63, "asymmetry": 0.82, "Vzz_axis": "along a", "isotope": "59Co", "quadrupole_coupling_size_MHz": 47.1, "highest_NQR_line_MHz": 9.36}, "Co6": {"Vzz_1e21_V_per_m2": 7.65, "asymmetry": 0.53, "Vzz_axis": "towards a neighbouring O", "isotope": "59Co", "quadrupole_coupling_size_MHz": 77.7, "highest_NQR_line_MHz": 16.2}, "O1": {"Vzz_1e21_V_per_m2": 12.1, "asymmetry": 0.24, "isotope": "17O", "quadrupole_coupling_size_MHz": 7.46, "highest_NQR_line_MHz": 2.21}, "O2": {"Vzz_1e21_V_per_m2": 8.89, "asymmetry": 0.71, "isotope": "17O", "quadrupole_coupling_size_MHz": 5.5, "highest_NQR_line_MHz": 1.53}, "O3": {"Vzz_1e21_V_per_m2": 7.08, "asymmetry": 0.04, "isotope": "17O", "quadrupole_coupling_size_MHz": 4.38, "highest_NQR_line_MHz": 1.31}, "O4": {"Vzz_1e21_V_per_m2": 11.1, "asymmetry": 0.48, "isotope": "17O", "quadrupole_coupling_size_MHz": 6.86, "highest_NQR_line_MHz": 1.97}, "O5": {"Vzz_1e21_V_per_m2": 7.86, "asymmetry": 0.23, "isotope": "17O", "quadrupole_coupling_size_MHz": 4.86, "highest_NQR_line_MHz": 1.44}, "O6": {"Vzz_1e21_V_per_m2": 13.0, "asymmetry": 0.2, "isotope": "17O", "quadrupole_coupling_size_MHz": 8.05, "highest_NQR_line_MHz": 2.39}, "O7": {"Vzz_1e21_V_per_m2": 6.05, "asymmetry": 0.23, "isotope": "17O", "quadrupole_coupling_size_MHz": 3.74, "highest_NQR_line_MHz": 1.11}, "O8": {"Vzz_1e21_V_per_m2": 6.69, "asymmetry": 0.23, "isotope": "17O", "quadrupole_coupling_size_MHz": 4.14, "highest_NQR_line_MHz": 1.23}, "O9": {"Vzz_1e21_V_per_m2": 6.71, "asymmetry": 0.18, "isotope": "17O", "quadrupole_coupling_size_MHz": 4.15, "highest_NQR_line_MHz": 1.24}, "O10": {"Vzz_1e21_V_per_m2": 10.5, "asymmetry": 0.74, "isotope": "17O", "quadrupole_coupling_size_MHz": 6.51, "highest_NQR_line_MHz": 1.8}, "O11": {"Vzz_1e21_V_per_m2": 11.9, "asymmetry": 0.2, "isotope": "17O", "quadrupole_coupling_size_MHz": 7.39, "highest_NQR_line_MHz": 2.2}, "O12": {"Vzz_1e21_V_per_m2": 9.1, "asymmetry": 0.65, "isotope": "17O", "quadrupole_coupling_size_MHz": 5.63, "highest_NQR_line_MHz": 1.58}, "O13": {"Vzz_1e21_V_per_m2": 6.6, "asymmetry": 0.55, "isotope": "17O", "quadrupole_coupling_size_MHz": 4.08, "highest_NQR_line_MHz": 1.16}}}, "ground_state": {"method": "r²SCAN+U", "program": "dft", "energy_above_hull_meV_per_atom": 63, "magnetic_order": "ferrimagnetic", "kind_of_order_is_decided_in_this_method": false}, "notes_on_the_results": {"notes": ["By Löwdin's projections, Co1's d orbitals hold 6.99 electrons, and dxy + dx²−y² − (dxz + dyz)/2 − dz² is +0.62, with z along the axis of Vzz; Co2's d orbitals hold 6.96 electrons, and dxy + dx²−y² − (dxz + dyz)/2 − dz² is +0.62, with z along the axis of Vzz; Co4's d orbitals hold 6.97 electrons, and dxy + dx²−y² − (dxz + dyz)/2 − dz² is +0.58, with z along the axis of Vzz. These counts move charge from anions to cations, so they compare only between sites with like neighbours, and to about 0.03 electron. A positive imbalance makes Vzz more positive, but uneven p orbitals, which aren't counted, often outweigh it.", "Where the asymmetry is near 1, Vzz's sign and axis say little.", "The remaining notes are on the crystal's structure and ground state.", "The crystal's relaxation began in space group C2/m with 28 atoms in the primitive cell, and didn't keep that symmetry.", "The magnetic order is undecided, since the lowest states are too close to rank with confidence.", "Against the structure on which the magnetic orders were first compared, the lowest one's relaxation shifts atoms by up to 0.15 Å.", "The electrons with a U may settle in several states, and this is the lowest that a search found in this cell."]}, "run_times": {"this_property": ["r²SCAN+U single point with electric field gradients, 2 runs (28 atoms, spin-polarised): 3.5 min (144 k-points) and 5.8 min (384 k-points) on 16 vCPUs.", "r²SCAN+U single point (28 atoms, 144 k-points, spin-polarised): 3.1 min on 16 vCPUs (AMD EPYC).", "Together these used 3.3 vCPU-hours."]}}